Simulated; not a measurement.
{"formula": "AgGaTe2", "space_group": "I-42d", "property": "point defect", "of": {"defect": "Ga on Ag's site"}, "method": {"name": "HSE06 supercell at one k-point, with the atoms relaxed from where r²SCAN+rVV10 left them after a search in PBEsol, and corrected for its size, with r²SCAN+rVV10's changes of energy in a larger supercell of 96 atoms", "program": "VASP 6.6.1, with our DFT code for the band gap and the permittivities, and pydefect 0.10.1 for the correction", "known_error": "This sort of defect wasn't checked systematically, but donors' levels deeper than 0.1 eV were 0.3 eV from measured ones on average, and anion vacancies' 0.5 eV; those tests had no larger supercell and no relaxation in the hybrid."}, "notes": ["Charges from +2 to −2 were calculated, in a supercell of 48 atoms whose images lie 11.7 Å apart. There, at one mean-value k-point, away from Γ, VASP relaxed 20 defect structures with PBEsol, and then, with r²SCAN+rVV10, the best at each charge that the defect held. A relaxation stops, often at its first step in the second functional, once it is predicted to gain under 4 meV more in the first or 8 meV in the second, and that gain is counted. One that runs out of steps may have up to 50 meV left. The size correction (after Kumagai and Oba) uses a static permittivity of 11.9 to 12.3 by axis.", "The remaining notes are on the crystal's structure and ground state.", "r²SCAN+rVV10 puts Cu's and Ag's filled d levels too high, so such a compound's gap is typically 0.6 to 1.1 eV too narrow, and can close.", "With spin–orbit coupling a gap in r²SCAN+rVV10 is usually too narrow, so it needn't be nearer the real one than the gap without."], "caution": "Some of these results are doubtful; see the notes after them.", "values": {"host_band_gap_eV": 1.27, "stable_charges": [2, 0], "further_charges_may_be_stable": true, "transition_levels": [{"charges": "+2/0", "above_valence_band_eV": 0.75, "below_conduction_band_eV": 0.53}]}, "structure": {"cell": {"a": 6.327, "c": 12.049}, "sites": [["Ag", "4a", 0, 0, 0], ["Ga", "4b", 0, 0, 0.5], ["Te", "8d", 0.2685, 0.25, 0.125]], "relaxed_in": "r²SCAN+rVV10", "starting_structure": "a measured one from the Crystallography Open Database"}, "ground_state": {"method": "r²SCAN+rVV10", "program": "our DFT code", "energy_above_hull_meV_per_atom": 0, "magnetic_order": "none"}, "notes_on_the_results": {"notes": ["VASP then relaxed the perfect cell and five of the defect's structures in HSE06, on the same lattice but without dispersion forces. The perfect cell's atoms moved by up to 0.02 Å, which gained 0.02 eV, and the defect's structures were given the same moves beforehand. The valence-band top is the perfect cell's highest level, moved by r²SCAN's step from its k-point to the true top. The gap of 1.27 eV is HSE06's by our DFT code on r²SCAN's structure, plus the 0.03 eV by which relaxing widened it at the cell's k-point. These values leave out spin–orbit coupling, which narrows the ground state's gap by 0.18 eV.", "With r²SCAN+rVV10, VASP also relaxed the states that are stable or nearly so in a larger supercell, of 96 atoms whose images lie 14.7 Å apart, and corrected them likewise. That changed their energies by −0.01 eV at +2, +0.02 eV at +1 and +0.05 eV at 0. HSE06 wasn't run in that cell, and its energies at those charges are given the same changes.", "As the Fermi level rises through the gap, the defect's charge goes from +2 to 0. (+2/0) lies 0.75 eV above the valence-band top and 0.53 eV below the conduction-band bottom. It takes more than one electron at once, but there the charge +1 lies 0.06 eV higher, so near that a negative U isn't shown. No negative state was found to be stable in the gap.", "Counting from the valence-band top, the study from r²SCAN+rVV10's energies, in HSE06's gap of 1.24 eV on r²SCAN's structure, has (+2/0) at 0.65 eV.", "At a charge of +2, it has 4 Te at 2.68 Å, where Ag had 4 Te at 2.78 Å. At a charge of 0, it has 1 Ag at 2.80 Å, 4 Te at 2.88 to 3.37 Å and 2 Ga at 3.04 to 3.16 Å, where Ag had 4 Te at 2.78 Å (of which 1 Te is now 4.60 Å away), and lies 2.1 Å off the site.", "At a charge of −2 it can rearrange, but the best such structure that was found misses being stable by 0.77 eV where it comes nearest: it has 1 Ga at 2.60 Å, 3 Te at 2.73 to 3.15 Å and 1 Ag at 2.87 Å, where Ag had 4 Te at 2.78 Å (of which 1 Te is now 4.59 Å away), and lies 2.1 Å off the site, and one Te atom has moved 1.2 Å off its site.", "The defect's own relaxation in HSE06 gained 0.01 eV at +2, 0.01 eV at +1, 0.01 eV at 0, 0.02 eV at −1 and 0.03 eV at −2.", "The following capture's numbers are only for information, and aren't settled, since one of its two states isn't counted as stable. At a charge of 0 the defect can capture a hole from the valence-band top, which frees 0.69 eV. The atoms then rearrange, by 19.0 amu^½ Å in mass-weighted distance, and give 0.63 eV to phonons, so the emission peaks at 0.06 eV. An atom moves by 1.5 Å or more, so that distance is too long if a like site lies nearer. By the forces that set off that motion, the phonons' mean energy is 8 meV, and so the Huang–Rhys factor is 78. That makes the band 0.17 eV wide at half its height in the cold, and 0.43 eV at 300 K. The two states' parabolas cross 0.00 eV up, which is the classical barrier to capture without light. Any error in HSE06's gap passes into these energies. This capture is at the level (+1/0), 0.69 eV above the valence-band top and 0.59 eV below the conduction-band bottom. That isn't among the levels above, since the state at a charge of +1 misses being stable by 0.06 eV where it comes nearest. In that state, with one unpaired electron and 34% of the atoms' spin on one Ga, it has 4 Te at 2.80 Å, where Ag had 4 Te at 2.78 Å.", "At a charge of −2 at least one starting structure didn't settle, or rearranged the whole cell, and is left out.", "At a charge of 0 it has moved so far that it is really an interstitial beside a vacancy. Only the nearest neighbours are listed, so longer bonds may be left out.", "The remaining notes are on the crystal's structure and ground state.", "Learned potentials relaxed some other structures of this formula and put them higher, and DFT didn't calculate them, so one may still be lower."]}, "run_times": {"this_property": ["Our DFT code, r²SCAN single point, 2 runs (8 atoms): 6 s (36 k-points) and 11 s (147 k-points) on 4 vCPUs (AMD EPYC).", "Our DFT code, r²SCAN single point with band energies, 3 runs (8 atoms): from 11 s (5×5×5 k-mesh, bands at 3 k-points) to 21 s (5×5×5 k-mesh, bands at 61 k-points) on 4 vCPUs, summing to 43 s.", "Our DFT code, HSE06 single point with band energies (8 atoms, 75 k-points, bands at 1 k-point): 46 s on 16 vCPUs (Intel Xeon 6975P-C).", "Our DFT code, HSE06 single point (8 atoms, 75 k-points): 53 s on 16 vCPUs (Intel Xeon).", "Our DFT code, r²SCAN DFPT Γ-point phonons, permittivity and Born charges with their ground state (8 atoms, 147 k-points, further k-points of its own for the field's response): 2.3 min on 16 vCPUs (AMD EPYC).", "pydefect, finite-size charge corrections, 29 runs: 2 to 3 s each on 4 vCPUs, summing to 74 s.", "Its runs, timed or not, include those on the perfect crystal, and the semilocal search for the defect's structures."]}}